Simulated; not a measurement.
{"formula": "NaAuI6", "space_group": "P-1", "property": "refractive index and optical absorption", "method": {"name": "r²SCAN+rVV10 by independent particles, moved to HSE06's gap, without excitons, local fields, phonons or spin–orbit coupling", "program": "dft", "known_error": "In our tests on 54 crystals with direct gaps over 1.2 eV, it missed the refractive index measured below the gap by 3% on average, while Abbe numbers were about a quarter too high, and absorption near the edge was often only half the measured."}, "notes": ["Local fields would lower the index and the absorption most for light polarised perpendicular to its layers. In our tests on four layered semiconductors, that index less the one within the layers was 0.2 to 0.6 too high, so a large birefringence may be half the real one, and a small one many times too small or of the wrong sign. If p, d or f levels of Au and I form a band edge, spin–orbit coupling mixes them, which can brighten a weak or forbidden transition, though not one that parity forbids, and can shrink the spread between polarisations.", "The onsets share the error of HSE06's gap. In our one test on a compound with trivalent Cu, Ag or Au, the mixed-valent AgO, HSE06's gap was a few tenths of an eV narrower than the measured one, though it often overstates other metals' gaps between d levels.", "Coordinates of k are in the reciprocal axes of the conventional cell.", "The remaining notes are on the crystal's structure and ground state.", "With spin–orbit coupling a gap in r²SCAN+rVV10 is usually too narrow, so it needn't be nearer the real one than the gap without."], "caution": "Some of these results are doubtful; see the notes after them.", "values": {"refractive_index_at_long_wavelengths": 2.82, "electronic_permittivity": 7.96, "refractive_index_at_589_nm": 2.82, "refractive_index_at_589_nm_by_polarisation": {"at 42° from a": 2.42, "at 44° from c": 2.89, "at 48° from a": 3.65}, "birefringence_at_long_wavelengths": 0.607, "birefringence_at_589_nm": 1.233, "abbe_number": null, "onset_of_direct_absorption_at_1_per_μm_eV": 1.63, "onset_above_band_gap_eV": 0.05, "onset_of_direct_absorption_at_10_per_μm_eV": 1.68, "direct_absorption_at_589_nm_per_μm": 36, "efficiency_of_an_ideal_solar_cell_0.5_μm_thick_by_direct_absorption_percent": 28.9}, "structure": {"cell": {"a": 4.526, "b": 7.681, "c": 9.675, "alpha": 91.17, "beta": 105.34, "gamma": 86.86}, "sites": [["Na", "1a", 0, 0, 0], ["Au", "1e", 0.5, 0.5, 0], ["I", "2i", 0.0521, 0.3474, 0.8074], ["I", "2i", 0.3856, 0.1237, 0.5815], ["I", "2i", 0.4123, 0.7798, 0.8321]], "relaxed_in": "r²SCAN+rVV10", "starting_structure": "a guess, made by putting other elements into another crystal's structure, and relaxing or resizing it with learned potentials"}, "ground_state": {"method": "r²SCAN+rVV10", "program": "dft", "energy_above_hull_meV_per_atom": 22, "magnetic_order": "none"}, "notes_on_the_results": {"notes": ["Every transition is moved up by 0.47 eV, which makes the least direct gap 1.63 eV, as in HSE06. The band gap in HSE06 is 1.58 eV, and without phonons nothing is absorbed between the two.", "The transition across r²SCAN+rVV10's least direct gap, at a point near k = (0.11, 0.44, 0.08), is weak: its Kane energy 2|p|²/m is 0.47 eV, as a mean over polarisations. The first transition at that point whose mean Kane energy is 1 eV or more lies 1.48 eV higher. But absorption is strong just above that gap, so the transition across the least direct gap doesn't describe the edge.", "Some polarisation reaches 1 per μm at 1.63 eV, and at 1.83 eV all of them do, a spread of 0.20 eV. The first polarisation lies at 40° from c and the last at 33° from a, 83° apart.", "Up to 9 eV, the mean ε₂, smoothed by 0.1 eV, has peaks of 12 at 1.9 eV, 10 at 2.9 eV, 3.2 at 4.8 eV and 4.9 at 7.4 eV.", "Light of 589 nm lies above the direct gap, so the index there is the real part of a complex one, which we haven't tested and which can change fast with the wavelength. The mean index doesn't rise from 656 nm to 486, where it is 3.54 and 2.62, so it has no Abbe number.", "Sunlight (AM1.5G) offers 26.3 mA/cm² above the band gap of 1.58 eV, of which a film 500 nm thick on a mirror, with no reflection at its front, absorbs 24.6 by direct transitions. With only the radiative loss of a perfect absorber with that gap, a film's efficiency would be 28.9%.", "Spin–orbit coupling, which is left out, narrows the least direct gap by 0.09 eV, and may move the onsets by as much.", "In hindsight, the test on AgO probably shows no error of HSE06's.", "The remaining notes are on the crystal's structure and ground state.", "In our tests on compounds of Rh, Ir, Pd, Pt or Au with oxygen or a halogen, so narrow a gap in r²SCAN+rVV10 was typically 45 to 65% narrower than HSE06's, which may itself be too wide."]}, "run_times": {"this_property": ["HSE06 single point with band energies (8 atoms, 54 k-points, bands at 10 k-points): 27 s on 32 vCPUs (Intel Xeon).", "r²SCAN+rVV10 single point with independent-particle optics (8 atoms, 48 k-points, 120 bands, k·p interpolation between the k-points): 2.5 min on 4 vCPUs (Intel Xeon).", "r²SCAN+rVV10 single point with independent-particle optics (8 atoms, 48 k-points, 1 k-point for the optics, 15 empty bands): 62 s on 4 vCPUs (Intel Xeon).", "Together these used 29 vCPU-minutes."]}}